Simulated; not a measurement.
{"formula": "Li6CoCl8", "space_group": "Fm-3m", "property": "refractive index and optical absorption", "method": {"name": "r²SCAN+U by independent particles, moved to HSE06's gap, without excitons, local fields, phonons or spin–orbit coupling", "program": "dft", "known_error": "We have no test on magnets, and in our tests on 54 other crystals with direct gaps over 1.2 eV, it missed the refractive index measured below the gap by 3% on average."}, "notes": ["In a magnet one shift for all transitions is crude, and those within an ion's own shell, which colour many such crystals, are missing. Its magnetic order, with its orbitals, has less symmetry than the given structure, and so adds to any difference between polarisations. Domains, or warmth, would average that part out.", "The onsets share the error of HSE06's gap. In our tests on 44 magnetic insulators of 3d metals, HSE06 missed the measured gap, mostly an edge of absorption, by 0.7 eV on average, and was usually too wide.", "The remaining notes are on the crystal's structure and ground state.", "In our tests on five chlorides and bromides, the gap in r²SCAN with a U was up to 1.5 eV too narrow.", "r²SCAN+U can choose the wrong magnetic order, or give one to a crystal that really has none."], "caution": "Some of these results are doubtful; see the notes after them.", "structure": {"cell": {"a": 10.231}, "sites": [["Li", "24d", 0, 0.25, 0.25], ["Co", "4a", 0, 0, 0], ["Cl", "8c", 0.25, 0.25, 0.25], ["Cl", "24e", 0.2402, 0, 0]], "relaxed_in": "r²SCAN+U (U = 2.3 eV on Co)", "starting_structure": "a measured one from the Crystallography Open Database"}, "values": {"refractive_index_at_long_wavelengths": 1.72, "electronic_permittivity": 2.96, "refractive_index_at_589_nm": 1.74, "abbe_number": 49, "onset_of_direct_absorption_at_1_per_μm_eV": 5.06, "onset_above_band_gap_eV": 0.65, "onset_of_direct_absorption_at_10_per_μm_eV": 5.89, "direct_absorption_at_589_nm_per_μm": 0, "efficiency_of_an_ideal_solar_cell_0.5_μm_thick_by_direct_absorption_percent": 0.0}, "ground_state": {"method": "r²SCAN+U", "program": "dft", "energy_above_hull_meV_per_atom": 0, "magnetic_order": "antiferromagnetic"}, "notes_on_the_results": {"notes": ["Every transition is moved up by 1.08 eV, which makes the least direct gap 4.41 eV, as in HSE06. That is also its band gap.", "The transition across r²SCAN+U's least direct gap is forbidden or nearly so: its Kane energy 2|p|²/m is under 0.01 eV. No transition at that point up to 3.0 eV higher has a mean Kane energy of 1 eV.", "Direct absorption that is under 1 per μm, but can still matter in a thick piece, begins at the least direct gap of 4.41 eV.", "Some polarisation reaches 1 per μm at 5.03 eV, and at 5.14 eV all of them do, a spread of 0.11 eV.", "Up to 11 eV, the mean ε₂, smoothed, has peaks of 0.76 at 6.0 eV and 0.58 at 7.0 eV.", "The order of its spins splits polarisations that the given structure makes alike, so the spread of the onsets is unsure, and the birefringence may owe something to that order.", "The remaining notes are on the crystal's structure and ground state.", "The spins lie 7.2 Å or more apart and hardly couple, so they would be paramagnetic at all but the lowest temperatures."]}, "run_times": {"this_property": ["HSE06 single point with band energies (30 atoms, 12 k-points, bands at 7 k-points, spin-polarised): 61 s on 16 vCPUs (AMD EPYC).", "r²SCAN+U single point with independent-particle optics, 2 runs (30 atoms, 108 k-points, spin-polarised): 88 s (1 k-point for the optics, 62 empty bands) and 1.7 h (116 empty bands) on 16 vCPUs (AMD EPYC).", "Together these used 28 vCPU-hours."]}}